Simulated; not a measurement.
{"film": "NiSi", "face": "NiSi(111)", "precursor": "Ni(EtCp)2", "co_reactants": ["Si2H6"], "abbreviations": {"EtCpH": "1-ethylcyclopentadiene, C7H10", "EtCp": "ethylcyclopentadienyl, C7H9"}, "about": "A calculated cycle of thermal atomic layer deposition (ALD), in growth on one face of the film itself, so it says nothing of nucleation on another material. Its values are calculated, and use a measurement only where they say so. The precursor and the process may never have been tried, and volatility wasn't calculated. * marks an adsorbed species, (g) a gas and (s) a solid. Formulas show which atoms are joined, and no multiple bonds.", "caveat": "In rev-vdW-DF2's tests of this slab with Cl, CO and an adatom, a finer k-mesh than the energies' moved an energy of adsorption by up to 0.01 eV (0.8%), a wider cell (where the site was the same) by 0.009 eV (0.7%), and more held layers by 0.03 eV (2.3%), where the percentages are of those energies' mean size.", "series": ["Thermal ALD on NiSi(111) with Si2H6, in which the metal's precursor changes", "Thermal ALD on NiSi(111) from Ni(EtCp)2, in which the co-reactant changes", "Thermal ALD from Ni(EtCp)2 and Si2H6, in which the film or its face changes"], "conditions": "Ni(EtCp)2 at 10 Pa for 2 s, then Si2H6 at 100 Pa for 10 s, each followed by 5 s in vacuum.", "method": {"slab": "The slab was cut from the crystal at rev-vdW-DF2's lattice (a = 5.156, b = 3.364, c = 5.600 Å), and is 8.2 Å thick, with its lowest 57% of atoms held and Ni and Si outermost. In rev-vdW-DF2 it had the lowest surface energy, by only 1 to 3%, of 39 endings of 9 low-index faces that aren't polar, each in its smallest cell, at chemical potentials midway between those of the film's equilibria with its two neighbouring solids.", "dft": "Plane-wave PAW DFT in our DFT code. Each adsorbed fragment and each step was calculated alone on a slab about 11 to 14 Å wide. Learned potentials proposed poses and paths, and rev-vdW-DF2 gave the structures and the adsorbates' harmonic vibrations. r²SCAN+rVV10, optB88-vdW and RPBE are single points on those. optB88-vdW is close kin to rev-vdW-DF2, so their agreement shows little. RPBE has no dispersion, and can leave a molecule unbound on those structures, which acts as a false barrier to its landing, so its kinetics means little for bulky precursors.", "network": "The steps were listed by rule: the loss of each ligand, the scissions of small fragments, chosen transfers of H and of ligands, and the ways to volatile products. A step outside that list may be faster. A metal complex or silane that any of our cycles doses is taken only in the pose in which it lands, even where a step makes it on the face. Some have a form that is lower by 0.2 to about 2 eV, so such a step can be far too slow. A larger ligand breaks down only by the one or two routes that a rough search with the learned potential PET-MAD found easiest, and takes H in one order. That choice matters: for one Ru precursor, adding other cycles' carbon fragments cut the growth 7 to 600 times, and the precursor's own deposition thousands of times.", "rates": "Harmonic transition-state theory, on the adsorbates' own modes less a saddle's lowest, with those under 50 cm⁻¹ raised to that, and ideal gases with their full entropy. There's no tunnelling, and equivalent paths count once. Diffusion and a molecule's landing in its adsorbed state are assumed to have no barrier. An atom joins or leaves a solid, with no barrier, as a bare adatom. On a flat face a lone one usually lies well above the solid, so the last ligand may leave more easily at a real step or island. A metal atom can also do so with one of the face's O, as at a kink, and in a further run with one halogen. Either can give etching, which may or may not be real. Where DFT's layers of a compound film's own elements, or of Al or Zn, gather into islands, atoms also pass straight between those and the solids, which can speed etching as well as growth, though a step's values are a lone adatom's. Other atoms first have to leave theirs.", "simulation": "Our own mean-field rate equations, with 15 sites a nm² and nothing fitted to measurements, ran from the clean face for up to 100 cycles. Residues can go on building up for thousands, so even a growth that isn't marked as still changing may later fall, or stop. By-products never return, one with a metal, Si or B but no C or H leaves no faster than its vapour pressure in that functional allows (where it isn't also a reactant, and the calculated solids and 100 Pa of O2 can make it up; RPBE's is often many powers of ten above the others', and can give false etching), and the face keeps its structure. In a cycle, residues stay on top and block the face, and a solid that their chemical potentials favour is only noted. The precursor was also run by itself, on the steps that all its cycles on this face share, and once more with its metal's carbides, nitrides, oxides and phosphides free to grow and one atomic layer of the film within reach. Any carbon of its own can also become graphite, with no barrier, in a third such run, and in no other. In those three its own O, and its N except on a nitride, are crowded as its other fragments are. No other solid has a surface of its own, so the model can miss the growth of an oxide that ends a real window. The cycles ended sooner only where they repeated exactly, or were very slow to integrate. Any others are marked as still changing if their deposit varied by over 5% plus 0.005 atoms a nm² in the last 30, unless they swing. A swing's mean can depend on the time steps. The metal and each calculated compound of the film's two elements can grow, with no barrier to nucleation or to mixing, though a bare metal atom reaches a compound only through its pure solid, and one atomic layer of the earlier film can react in each cycle, or in the whole of a reactant's run by itself. Many windows rest on that depth. Si or B that nothing takes up stays adsorbed, so its dose limits itself by assumption. Bare foreign adatoms that are under 1e-20 a site name no solid, unless the face also holds islands of them, or bare carbon chains.", "crowding": "A fragment's binding weakens as in DFT's layers of it, or of one with the same two or more atoms other than H, and steeply beyond the densest, which a small cell can make too sharp for a large ligand. Any other, and NH3, is raised by the layer's spreading pressure times its van der Waals footprint, and if it's volatile by at most its binding. Any attraction in DFT's layers is left out, unless single atoms gather into islands. A gas with a calculated vapour pressure counts as volatile above 1e-4 Pa, a sharp switch that can itself start or stop the growth. Only this cycle's own layers lend their curves, so another cycle on this face may crowd the same fragment differently. A molecule that may lie on top of the layer takes almost no room, so one that evaporates slowly can pile up past a layer. A metal complex's saddle is raised as its reactants are, and any other by the mean of its two sides. There are no hydrogen bonds between unlike species, so NH3 and H2O are hindered too much. In 5678 of our rev-vdW-DF2 calculations of a fragment or a saddle in a layer of another, made after this rule was chosen, the mean rise was 0.52 eV, and 0.80 eV by this rule, whose mean error was 0.50 eV (77% of the rises' mean size). 40% of those layers were of O, CO, Cl or F, and 75% on pure metals. A full layer can jam, since a step's products need their whole size in it, which can give a false lack of growth. Growth can be very sensitive to those sizes: making one residue 7% smaller cut one cycle's a hundredfold, and giving fragments that differ only in H their own sizes, in place of one, moved some onsets by over 200 K, in several functionals alike. The model also assumes that H crowds only H, that bare metal atoms crowd only each other, that a co-reactant's own O, N, halogen, Si, B, Al or Zn species crowd only each other (but for O beside a halide or oxide precursor), and that all the rest crowd each other. In DFT's layers those groups do crowd each other. The assumption stands in for a real layer's defects and for reactions on top of it, so the groups' amounts can add up to more than a real face holds. One further run has a single group. Where a layer was calculated in two cells, and its lone fragment binds more strongly in the wider one than in the narrower, that gain is left out, as is any smaller repulsion."}, "checks_against_measurements": ["This model missed our pass mark against published processes (70% of each outcome right, and temperatures within 50 K, better than guessing their median and 75% in order). So did an earlier version, whose cases guided its changes. It ran at its own doses, on flat faces, and is fitted to no case, but wasn't built blind to any. Growth counted, self-limited or not, at any temperature that the paper tried, unless one foreign solid stayed favoured. The figures are rev-vdW-DF2's. Its new cases are too few for a pass. Of 6 processes that grew the metal, it grew it in 3, but all of those are just old cases with one more dose. In 6 that grew an oxide or a nitride, it grew no metal, but nothing else either. For 7 precursors, its temperatures of decomposition were a mean 219 K from the published ones (42% of the absolute temperature; +162 K with its sign), or 120 K (23%; +40 K) if their carbon can become graphite, against 85 K for guessing their median. Many of the published ones are only upper bounds, and one is disputed. On the old cases, which are no test of the changes, it grew the metal in 19 of the 24 that did (RPBE in 4, and rev-vdW-DF2 in 2 if every adsorbate crowds every other), and wrongly in 3 of the 11 that didn't. It was off by 78 K (16%; +58 K) in 18 lowest reported temperatures of growth, against 47 K for guessing, and by 267 K (50%; +255 K) in 8 of decomposition, or 126 K (24%; +37 K) with graphite, against 86 K. Temperatures outside 50 to 650 °C count as those ends, and without graphite 9 of the 15 precursors didn't decompose below 650 °C. Most of the processes that grew the metal burn the ligands of Ru, Rh or Ir, and none confirms the model's growth from a chloride, or of a silicide or an aluminide.", "Against the tabulated enthalpies of 26 whole reactions of 12 precursors (halides, carbonyls and RuO₄), for each molecule of precursor, the mean absolute error was 1.57 eV (47% of the mean size) in rev-vdW-DF2, 1.59 (47%) in r²SCAN+rVV10, 1.94 (57%) in optB88-vdW and 1.76 (52%) in RPBE. Every one was too far uphill in every method, so the methods' spread doesn't show this error. VASP repeated three of them in all but RPBE, and was a further 0.05 to 0.36 eV uphill (2% to 13% of the error). In rev-vdW-DF2, 93 differences between them of over 0.3 eV (5.1 on average) were 15% off, and 95% had the right sign. So rev-vdW-DF2 missed our pass mark (0.5 eV and 15%). For 3 that burn two precursors' ligands, the mean absolute error was 5.53 eV (8.9% of the mean size) in rev-vdW-DF2, 4.46 (7.1%) in r²SCAN+rVV10, 5.67 (9.1%) in optB88-vdW and 4.88 (7.8%) in RPBE. So rev-vdW-DF2 missed our pass mark (the same).", "Against 15 barriers of small molecules on Ru, Rh, Ir and NiAl, derived from measurements (three are those of functionals that match molecular beams, one of them RPBE), the mean absolute error was 0.41 eV (46% of the mean size) in rev-vdW-DF2, 0.50 (55%) in r²SCAN+rVV10, 0.35 (39%) in optB88-vdW and 0.16 (18%) in RPBE. On average rev-vdW-DF2 put the 7 from the gas 0.56 eV (77%) too low, the 5 splittings on the surface 0.29 eV (31%) too low and the 3 recombinations 0.28 eV (22%) too high. In rev-vdW-DF2, 29 differences between them of over 0.2 eV (0.87 on average) were 58% off, and 86% had the right sign. So rev-vdW-DF2 missed our pass mark (0.2 eV and 25%, with differences under 50% off and 85% right in sign). RPBE met it. Trends between faces are barely tested. No measured case had a halogen, a precursor or a large ligand, or was on Mo or a silicide.", "Against 9 binding energies of H, O and small molecules on Ru, Rh and Ir, derived from measurements, the mean absolute error was 0.33 eV (29% of the mean size) in rev-vdW-DF2, 0.49 (43%) in r²SCAN+rVV10, 0.33 (29%) in optB88-vdW and 0.29 (25%) in RPBE. In rev-vdW-DF2, all of them were too strong. RPBE's error is mostly that of NH₃ and two alkanes, which it binds too weakly or not at all. In rev-vdW-DF2, 7 differences between them of over 0.2 eV (0.61 on average) were 25% off, and 100% had the right sign. So rev-vdW-DF2 missed our pass mark (0.2 eV and 25%, with differences under 50% off and 85% right in sign). Trends between faces are barely tested. No measured case had a halogen, a precursor or a large ligand, or was on Mo or a compound."], "this_network": {"fragments": 69, "steps": {"with a saddle": 84, "with no saddle on their lowest proposed path": 3, "with an estimated top": 3}, "layers": 11}, "how_steps_are_given": "Each functional's list is the reaction energy and the barrier (electronic, in eV), and log10 of the rate constant per second at 200, 300 and 400 °C. All are for the bare face, and count from reactants that lie apart, so crowding changes them. A rate is the constant times each reactant's coverage, and a landing's is for one site at its dose's pressure. The bonds and the prefactor are rev-vdW-DF2's, and the prefactor goes with the electronic barrier at 300 °C. The lists of fastest steps rank only scissions, chosen transfers and desorption, and not additions or most other reverse steps, which may be faster.", "cycle": {"simulation": "rev-vdW-DF2's at 250 °C", "outcome": "self-limited growth, off the film's composition, with solid SiC favoured", "its last cycle's balance for each Ni atom, to two figures, without traces but with side reactions, which an endless supply of gas can make huge": "Ni(EtCp)2(g) + Si2H6(g) → NiSi2(s) + 2 cyclo[C(CHCH3)CHCHCHCH](g) + 4 H2(g)", "route": "One closed route along that cycle's net flows, for one unit of NiSi2. Others run beside it, so its net reaction needn't be the balance.", "net": {"reaction": "Ni(EtCp)2(g) + Si2H6(g) → NiSi2(s) + 2 cyclo[C(CHCH3)CHCHCHCH](g) + 4 H2(g)", "electronic energy, and free energy at 200, 300 and 400 °C with each gas at 1 bar, in eV": {"rev-vdW-DF2": [-0.11, -2.8, -3.28, -3.76], "r²SCAN+rVV10": [-2.18, -2.66, -3.14], "optB88-vdW": [0.13, -2.56, -3.03, -3.52], "RPBE": [-0.02, -2.71, -3.18, -3.66]}, "by_other_methods": {"about": "Enthalpy at 298 K, partly from measurement. The gases and the solid's free atoms are in each method, in Gaussians, with rev-vdW-DF2's vibrations. The atoms condense by their elements' measured enthalpies of sublimation (CRC Handbook, 2000), and a compound forms from its elements in rev-vdW-DF2. It has no spin–orbit coupling, whose lowering of a heavy atom would put deposition further downhill. No rate or simulation uses it. Against the tabulated enthalpies of 12 reductions of gaseous halides and oxides by H₂, the mean absolute error was 0.46 eV (20% of the mean size) in ωB97M-V, 0.55 (23%) in ωB97M(2) and 0.35 (15%) in CCSD(T). So ωB97M-V missed our pass mark (0.5 eV and 15%). On the 26 reactions by which the slabs' methods were checked, the mean absolute error was 0.72 eV (21% of the mean size) in ωB97M-V, 0.85 (25%) in ωB97M(2) and 0.32 (9.4%) in CCSD(T). On the 3 that burn ligands, the mean absolute error was 1.68 eV (2.7% of the mean size) in ωB97M-V, 1.68 (2.7%) in ωB97M(2) and 0.32 (2.1%) in CCSD(T) (on the 1 that gave a value). No scored case had Rh or Ir. The double hybrid ωB97M(2) can break down on Ni and Co complexes: it gives 4.0 eV for Ni(CO)4 → Ni + 4 CO, over twice CCSD(T)'s 1.9. No scored case had Co.", "enthalpy_at_25_°C_eV": {"ωB97M-V": 0.02, "ωB97M(2)": 0.86}}}, "doses": [{"dose": "Ni(EtCp)2", "sum": "Ni(EtCp)2(g) + 2 Si* → NiSi2(s) + 2 cyclo[C(CHCH3)CHCHCHCH](g) + H2(g)", "steps": [{"step": "Ni(EtCp)2(g) → Ni(EtCp)2*", "rev-vdW-DF2": [-2.15, 0.0, 3.7, 3.7, 3.6], "r²SCAN+rVV10": [-2.03, 0.0, 3.7, 3.7, 3.6], "optB88-vdW": [-2.21, 0.0, 3.7, 3.7, 3.6], "RPBE": [-0.59, 0.0, 1.8, 0.9, 0.3]}, {"step": "Ni(EtCp)2* → Ni(cyclo[C(CHCH3)CHCHCHCH])(EtCp)* + H*", "rev-vdW-DF2": [-1.63, 0.95, 4.9, 6.5, 7.6], "r²SCAN+rVV10": [-1.93, 1.0, 4.3, 6.0, 7.2], "optB88-vdW": [-1.55, 0.94, 4.9, 6.5, 7.6], "RPBE": [-0.31, 0.81, 6.3, 7.6, 8.5], "bonds_at_the_saddle": "C–H 1.68 Å", "log10_prefactor": 14.8}, {"step": "Ni(cyclo[C(CHCH3)CHCHCHCH])(EtCp)* → Ni(EtCp)* + cyclo[C(CHCH3)CHCHCHCH]*", "rev-vdW-DF2": [-1.09, 8.9, 9.8, 10.5], "r²SCAN+rVV10": [-1.11, 0.67, 7.1, 8.4, 9.3], "optB88-vdW": [-1.11, 0.32, 10.8, 11.5, 11.9], "RPBE": [-1.63, 0.0, 13.0, 13.1, 13.1], "bonds_at_the_saddle": "Ni–C 2.87 Å", "log10_prefactor": 14.3}, {"step": "Ni(EtCp)* → Ni(cyclo[C(CHCH3)CHCHCHCH])* + H*", "rev-vdW-DF2": [-0.65, 0.71, 6.5, 7.6, 8.4], "r²SCAN+rVV10": [-0.82, 0.72, 6.5, 7.6, 8.4], "optB88-vdW": [-0.63, 0.7, 6.6, 7.7, 8.5], "RPBE": [-0.5, 0.73, 6.4, 7.5, 8.3], "bonds_at_the_saddle": "C–H 1.80 Å", "log10_prefactor": 13.9}, {"step": "Ni(cyclo[C(CHCH3)CHCHCHCH])* → Ni* + cyclo[C(CHCH3)CHCHCHCH]*", "rev-vdW-DF2": [0.47, 1.0, 1.8, 3.7, 5.0], "r²SCAN+rVV10": [0.54, 1.02, 1.7, 3.5, 4.9], "optB88-vdW": [0.46, 0.99, 2.0, 3.8, 5.1], "RPBE": [0.53, 1.18, 0.0, 2.1, 3.7], "bonds_at_the_saddle": "Ni–C 2.14 Å", "log10_prefactor": 12.5}, {"step": "cyclo[C(CHCH3)CHCHCHCH]* → cyclo[C(CHCH3)CHCHCHCH](g)", "times": "2", "rev-vdW-DF2": [2.38, 2.38, -5.8, -1.5, 1.5], "r²SCAN+rVV10": [2.71, 2.71, -9.3, -4.4, -1.0], "optB88-vdW": [2.36, 2.36, -5.5, -1.3, 1.7], "RPBE": [0.95, 0.95, 9.5, 11.1, 12.2], "log10_prefactor": 19.5}, {"step": "2 H* → H2*", "rev-vdW-DF2": [1.15, 1.33, -0.4, 2.0, 3.7], "r²SCAN+rVV10": [1.43, 1.52, -2.3, 0.4, 2.3], "optB88-vdW": [1.15, 1.39, -1.0, 1.5, 3.2], "RPBE": [1.08, 1.35, -0.6, 1.8, 3.5], "bonds_at_the_saddle": "H–H 0.88 Å", "log10_prefactor": 13.7}, {"step": "H2* → H2(g)", "rev-vdW-DF2": [0.07, 0.07, 10.9, 10.9, 10.8], "r²SCAN+rVV10": [0.06, 0.06, 11.0, 11.0, 10.9], "optB88-vdW": [0.08, 0.08, 10.7, 10.7, 10.7], "RPBE": [-0.02, 0.0, 11.8, 11.6, 11.4], "log10_prefactor": 11.5}, {"step": "Ni* → Ni(s)", "reaction_energy_eV": {"RPBE": 0.59}}, {"step": "1/2 Ni(s) + Si* → 1/2 NiSi2(s)", "times": "2", "reaction_energy_eV": {"rev-vdW-DF2": -0.02, "r²SCAN+rVV10": 0.07, "optB88-vdW": -0.04, "RPBE": 0.0}}]}, {"dose": "Si2H6", "sum": "Si2H6(g) → 3 H2(g) + 2 Si*", "steps": [{"step": "Si2H6(g) → Si2H6*", "rev-vdW-DF2": [-0.45, 0.0, 5.0, 5.0, 4.7], "r²SCAN+rVV10": [-0.6, 0.0, 5.0, 5.0, 4.9], "optB88-vdW": [-0.31, 0.0, 4.3, 3.8, 3.6], "RPBE": [0.38, 0.38, -3.0, -2.2, -1.6]}, {"step": "Si2H6* → SiH3SiH2* + H*", "note": "Its lowest proposed path had no saddle. Any further barrier is the height of a pose on that path over the lowest one.", "rev-vdW-DF2": [-1.25, 0.0, 13.0, 13.1, 13.1], "r²SCAN+rVV10": [-1.34, 0.0, 13.0, 13.1, 13.1], "optB88-vdW": [-1.45, 0.0, 13.0, 13.1, 13.1], "RPBE": [-1.41, 0.0, 13.0, 13.1, 13.1], "log10_prefactor": 13.1}, {"step": "SiH3SiH2* → SiH2* + SiH3*", "rev-vdW-DF2": [-0.59, 0.11, 10.5, 10.7, 10.8], "r²SCAN+rVV10": [-0.69, 0.06, 11.1, 11.2, 11.2], "optB88-vdW": [-0.55, 0.29, 8.6, 9.1, 9.5], "RPBE": [-0.55, 0.3, 8.5, 9.0, 9.4], "bonds_at_the_saddle": "Si–Si 3.02 Å", "log10_prefactor": 11.7}, {"step": "SiH3* → SiH2* + H*", "rev-vdW-DF2": [-0.44, 0.41, 8.4, 9.1, 9.5], "r²SCAN+rVV10": [-0.56, 0.31, 9.4, 9.9, 10.3], "optB88-vdW": [-0.39, 0.54, 7.0, 7.9, 8.6], "RPBE": [-0.4, 0.5, 7.4, 8.2, 8.8], "bonds_at_the_saddle": "Si–H 2.18 Å", "log10_prefactor": 12.6}, {"step": "SiH2* → SiH* + H*", "times": "2", "rev-vdW-DF2": [-0.92, 0.3, 9.6, 10.0, 10.4], "r²SCAN+rVV10": [-1.16, 0.25, 10.1, 10.5, 10.8], "optB88-vdW": [-0.81, 0.41, 8.3, 9.0, 9.5], "RPBE": [-0.87, 0.34, 9.1, 9.6, 10.0], "bonds_at_the_saddle": "Si–H 1.81 Å", "log10_prefactor": 12.7}, {"step": "SiH* → Si* + H*", "times": "2", "rev-vdW-DF2": [-0.28, 0.56, 7.5, 8.5, 9.2], "r²SCAN+rVV10": [-0.32, 0.56, 7.5, 8.5, 9.2], "optB88-vdW": [-0.27, 0.62, 6.9, 8.0, 8.8], "RPBE": [-0.26, 0.6, 7.1, 8.2, 8.9], "bonds_at_the_saddle": "Si–H 2.02 Å", "log10_prefactor": 13.5}, {"step": "2 H* → H2*", "times": "3", "values": "as above"}, {"step": "H2* → H2(g)", "times": "3", "values": "as above"}]}]}, "competing_reactions": {"fastest_steps_of_each_reactant_and_ligand": {"Ni(EtCp)2*": [{"step": "Ni(EtCp)2* → Ni(cyclo[C(CHCH3)CHCHCHCH])(EtCp)* + H*", "values": "as above"}, {"step": "Ni(EtCp)2* → Ni(EtCp)* + (EtCp)*", "note": "Its top isn't a converged saddle, but is held where a learned potential's was.", "rev-vdW-DF2": [-2.84, 4.9, 6.2, 7.1], "r²SCAN+rVV10": [-3.13, 7.8, 8.5, 9.1], "optB88-vdW": [-2.74, 0.78, 4.8, 6.1, 7.0], "RPBE": [-2.06, 1.32, -1.0, 1.3, 2.9], "log10_prefactor": 12.9}, {"step": "Ni(EtCp)2* → Ni(EtCp)2(g)", "rev-vdW-DF2": [2.15, 2.15, -1.7, 2.1, 4.8], "r²SCAN+rVV10": [2.03, 2.03, -0.4, 3.2, 5.7], "optB88-vdW": [2.21, 2.21, -2.4, 1.6, 4.3], "RPBE": [0.59, 0.59, 13.0, 13.1, 13.1], "log10_prefactor": 21.0}], "Si2H6*": [{"step": "Si2H6* → SiH3SiH2* + H*", "values": "as above"}, {"step": "Si2H6* → Si2H6(g)", "rev-vdW-DF2": [0.45, 0.45, 12.2, 12.9, 13.1], "r²SCAN+rVV10": [0.6, 0.6, 10.6, 11.6, 12.3], "optB88-vdW": [0.31, 0.31, 13.0, 13.1, 13.1], "RPBE": [-0.38, 0.0, 13.0, 13.1, 13.1], "log10_prefactor": 16.9}, {"step": "Si2H6* → 2 SiH3*", "rev-vdW-DF2": [-1.41, 0.53, 7.5, 8.5, 9.1], "r²SCAN+rVV10": [-1.47, 0.53, 7.6, 8.5, 9.1], "optB88-vdW": [-1.6, 0.59, 6.9, 8.0, 8.7], "RPBE": [-1.56, 0.62, 6.6, 7.7, 8.4], "bonds_at_the_saddle": "Si–Si 2.72 Å", "log10_prefactor": 13.1}], "(EtCp)*": [{"step": "(EtCp)* → cyclo[C(CHCH3)CHCHCHCH]* + H*", "rev-vdW-DF2": [0.12, 1.3, 1.0, 3.1, 4.7], "r²SCAN+rVV10": [0.09, 1.44, -0.4, 1.9, 3.6], "optB88-vdW": [0.08, 1.36, 0.4, 2.7, 4.2], "RPBE": [0.12, 1.44, -0.4, 2.0, 3.7], "bonds_at_the_saddle": "C–H 2.04 Å", "log10_prefactor": 14.6}]}, "the_precursor_alone": {"about": "One dose and purge of the precursor on the clean face at 400 °C, in rev-vdW-DF2's simulation.", "gases_given_off_less_taken_up_per_nm2": {"cyclo[C(CHCH3)CHCHCHCH](g)": 47, "H2(g)": 24, "Ni(EtCp)2(g)": -24, "EtCpH(g)": 0.0059}, "left_on_each_nm2": {"Ni*": 7.6, "Ni(cyclo[C(CHCH3)CHCHCHCH])*": 2.3}, "one_of_its_routes": "Ni(EtCp)2(g) → Ni* + 2 cyclo[C(CHCH3)CHCHCHCH](g) + H2(g)", "steps": [{"step": "Ni(EtCp)2(g) → Ni(EtCp)2*", "values": "as above"}, {"step": "Ni(EtCp)2* → Ni(cyclo[C(CHCH3)CHCHCHCH])(EtCp)* + H*", "values": "as above"}, {"step": "Ni(cyclo[C(CHCH3)CHCHCHCH])(EtCp)* → Ni(EtCp)* + cyclo[C(CHCH3)CHCHCHCH]*", "values": "as above"}, {"step": "Ni(EtCp)* → Ni(cyclo[C(CHCH3)CHCHCHCH])* + H*", "values": "as above"}, {"step": "Ni(cyclo[C(CHCH3)CHCHCHCH])* → Ni* + cyclo[C(CHCH3)CHCHCHCH]*", "values": "as above"}, {"step": "cyclo[C(CHCH3)CHCHCHCH]* → cyclo[C(CHCH3)CHCHCHCH](g)", "times": "2", "values": "as above"}, {"step": "2 H* → H2*", "values": "as above"}, {"step": "H2* → H2(g)", "values": "as above"}]}, "by_thermodynamics": {"about": "Each reactant's most favourable overall reaction by itself or with the film, whatever its rate, among the calculated solids and this network's gases, by rev-vdW-DF2's free energy at 300 °C.", "Ni(EtCp)2": {"reaction": "29 NiSi(s) + Ni(EtCp)2(g) → 15 Ni2Si(s) + 14 SiC(s) + 9 H2(g)", "electronic energy, and free energy at 200, 300 and 400 °C with each gas at 1 bar, in eV": {"rev-vdW-DF2": [-4.05, -9.72, -10.52, -11.3], "r²SCAN+rVV10": [-5.34, -11.01, -11.81, -12.59], "optB88-vdW": [-5.09, -10.76, -11.56, -12.34], "RPBE": [-0.19, -5.87, -6.67, -7.44]}, "agreement": "The functionals agree on the sign at 300 °C, where they differ by up to 5.14 eV, or 51% of its mean size."}, "Si2H6": {"reaction": "2 NiSi(s) + Si2H6(g) → 2 NiSi2(s) + 3 H2(g)", "electronic energy, and free energy at 200, 300 and 400 °C with each gas at 1 bar, in eV": {"rev-vdW-DF2": [-0.56, -1.57, -1.75, -1.94], "r²SCAN+rVV10": [-0.69, -1.7, -1.88, -2.07], "optB88-vdW": [-0.3, -1.3, -1.49, -1.68], "RPBE": [-0.16, -1.17, -1.35, -1.54]}, "agreement": "The functionals agree on the sign at 300 °C, where they differ by up to 0.53 eV, or 33% of its mean size."}}, "decomposition_in_the_gas": {"method": "Single points in Gaussian bases in our DFT code, on PBE0-D3(BJ) structures, for the single steps that a search with the learned potential OrbMol-v2 found likeliest. Saddles have transition-state theory's rates, and bonds that break without one a ceiling, from rejoining at every collision. The rates are for 10 Pa of the vapour in 100 Pa of N2, and are forward ones alone, so less is lost where the products rejoin. Surfaces, chains and routes of several steps aren't counted, and can be far faster. Against 5 measured rates of silanes' and aluminium alkyls' eliminations at high pressure, the rates were off by a mean factor of 18.1 in ωB97M-V, 19.8 in PBE0-D3(BJ) and 86.0 in r²SCAN-D4. As free-energy barriers, in ωB97M-V, 8 differences between them of over 0.2 eV (0.68 on average) were 29% off, and 100% had the right sign. So ωB97M-V missed our pass mark (tenfold, with differences under 50% off and 85% right in sign). No transition metal's rate was checked, nor the slowing at low pressure. These rates aren't in the simulation.", "Ni(EtCp)2": {"fastest_at_400_°C": "Ni(EtCp)2 → NiH(EtCp) + cyclo[C(CHCH3)CHCHCHCH]", "log10 of a ceiling on the calculated channels' forward rate per second at 200, 300 and 400 °C": {"ωB97M-V": [-12.8, -8.1, -4.6], "PBE0-D3(BJ)": [-11.4, -7.0, -3.7], "r²SCAN-D4": [-8.5, -4.0, -0.8], "ωB97M(2)": [-11.2, -6.0, -2.4]}}, "Si2H6": {"fastest_at_400_°C": "Si2H6 → SiH4 + SiH2", "doubts": ["Some of these results are doubtful; see the notes after them."], "log10 of the calculated channels' forward rate per second at 200, 300 and 400 °C": {"ωB97M-V": [-7.6, -3.8, -1.2], "PBE0-D3(BJ)": [-9.8, -5.4, -2.5], "r²SCAN-D4": [-9.9, -5.5, -2.6], "ωB97M(2)": [-8.0, -4.1, -1.5], "CCSD(T)": [-8.0, -4.1, -1.5]}, "notes_on_the_results": {"doubts": ["This molecule is one of the check's. At 327 °C and high pressure, ωB97M-V's rate for single molecules is 25 times too fast."]}}}}, "simulated_growth": {"about": "Simulated every 25 °C. Growth is the metal's atoms a nm² in the last cycle, and counts from 0.15. It's unlimited, as in chemical vapour deposition, if it's over 30 or if a dose of the precursor by itself still deposits over a quarter as much after 200 to 1,900 s of it, on the shared steps, which lack any traps or routes that this cycle's add. That deposit may then still be changing, by tenfold or more. What one reactant deposits otherwise is named at about that share, and etching is a net loss of the metal. Such rates assume an endless supply of gas. Self-limited growth needn't be saturated, since the cycle may clear the residues that stop a reactant by itself. A window is where growth is self-limited, the metal's share of the deposit is within 9 at.% of the film's, the precursor doesn't go on depositing with its residues, and no foreign solid is named. One is named only if it's favoured at the end of every dose (in unlimited growth, of the precursor's), among the elements and the incomplete set of compounds, nearly all binary, that were calculated. The face also has to hold over one atom a nm² of each of its foreign elements, even if only in whole ligands, so a solid may be favoured within a window too. Of several, the one that gains most for each of its atoms is named, though another may be more stable. Wherever growth passed those tests as self-limited, up to five cycles were also run with the precursor's dose 100 times as long, and likewise with that of any co-reactant with Al or Zn. The precursor's part of a deposit is its metal, and that co-reactant's is all the rest. Unless that part was then under 4.5 atoms a nm², or under 7.5 times the usual growth, whole runs followed with the dose 10 and 100 times as long, and one that swings gives its mean. A rise from one length to the next is steep if each usual dose's length adds over 0.15 atoms a nm², and over a quarter of the usual growth. Growth doesn't count as self-limited where that part passes 45 atoms a nm² (80 for the precursor on a metal, with a co-reactant of Si or B, or with one of Al or Zn where the precursor alone deposits under 0.15) with or after a steep rise, even if it then levels off. Where the hundredfold dose gave under 45, but over 13.5 and over 22.5 times the usual growth, a dose 1,000 times as long was run too, which counts only if its own rise is steep. All those runs start from the clean face, which a longer dose can poison sooner, so a rise can be missed. The amounts are given up to 400 °C, and not for the further runs. All four functionals put every checked deposition from a halide, a carbonyl or RuO4 too far uphill, by about half of its enthalpy's mean size, so a lack of growth, or etching, may be false even where they agree.", "doubt": "Any metal from the precursor by itself grows at this compound face's rates, though it would soon cover the face, so such growth may be false. The precursor's carbon has no sink in the model's main runs, so any that stays shuts the face, and limits the growth by assumption. A lack of deposition by the precursor alone, or a window's upper end, is therefore no sign that it's stable. In the other limit, if its carbon can also become graphite with no barrier, which may be too easy, the precursor alone first goes on depositing at 325 °C in rev-vdW-DF2. Only bare C atoms and chains become graphite, so any other fragments can jam the face, and delay that by over 100 K. Growth counts as self-limited at 200 to 275 °C in rev-vdW-DF2, but may not be saturated, since at up to 100 K less the deposit rises steeply with a longer dose.", "rev-vdW-DF2": {"°C": [100, 150, 200, 250, 300, 350, 400], "Ni in a cycle": [0.077, 2.1, 11, 2.5, 2.7, 3.9, 9.8], "Si in a cycle": [0.15, 4.2, 21, 5.0, 5.4, 7.7, 20], "Ni from the precursor alone, with no sink for its carbon": [0.018, 0.018, 0.013, 0, 0.075, 0.55, 3.0], "Ni from the precursor alone, if its residues can form solids, and its carbon graphite, with no barrier": [0.018, 0.018, 0.013, 0, 0.075, 0.55, 3.0], "atoms a nm² in a cycle with longer doses of Ni(EtCp)2": {"125 °C": {"times as long": [1, 10, 100, 1000], "Ni": [0.52, 4.0, 19, 43], "Si": [1.0, 8.0, 38, 86]}, "150 °C": {"times as long": [1, 10, 100], "Ni": [2.1, 14, 32], "Si": [4.2, 29, 63]}, "175 °C": {"times as long": [1, 10, 100], "Ni": [5.7, 21, 46], "Si": [11, 42, 92]}, "225 °C, where a longer dose's amounts are still changing": {"times as long": [1, 10, 100], "Ni": [4.7, 23, 44], "Si": [9.5, 45, 89]}, "250 °C, where a longer dose's amounts are still changing": {"times as long": [1, 10, 100], "Ni": [2.5, 14, 38], "Si": [5.0, 28, 76]}, "275 °C, where a longer dose's amounts are still changing": {"times as long": [1, 10, 100], "Ni": [3.6, 6.1, 13], "Si": [7.1, 12, 26]}, "300 °C, where a longer dose's amounts are still changing": {"times as long": [1, 10, 100], "Ni": [2.7, 4.2, 15], "Si": [5.4, 8.4, 30]}, "325 °C, where a longer dose's amounts are still changing": {"times as long": [1, 10, 100], "Ni": [2.4, 6.5, 47], "Si": [4.9, 13, 94]}, "350 °C, where a longer dose's amounts are still changing": {"times as long": [1, 10, 100], "Ni": [3.9, 17, 58], "Si": [7.7, 33, 120]}, "375 °C": {"times as long": [1, 10, 100], "Ni": [6.3, 32, 73], "Si": [13, 65, 150]}}, "still_changing_in_the_last_cycle": "50, 200 to 350 and 425 °C", "C left in broken ligands by its first dose": [15, 16, 17, 17, 17, 17, 16], "at_100_°C_where_the_cycles_give_no_growth": {"left_on_each_nm2": {"Si*": 13, "H*": 2.6, "(EtCp)*": 2.5, "cyclo[C(CHCH3)CHCHCHCH]*": 0.11}, "most_limiting_step": "Ni(EtCp)2* → Ni(cyclo[C(CHCH3)CHCHCHCH])(EtCp)* + H*, in the dose and purge of Ni(EtCp)2. Its barrier on the bare face is 0.95 eV. Made ten times faster both ways, it raises the growth a few cycles later from 0.077 to 0.35, the most of 16 tried that pile up no residue. Over the last 20 of 200 more cycles the mean growth is 0.35 with that haste, and 0.077 without."}}, "r²SCAN+rVV10": {"outcomes": {"50 to 150 °C": "no growth of NiSi", "175 to 200 °C": "self-limited growth, off the film's composition, with solid SiC favoured", "225 to 475 °C": "no growth of NiSi, with solid SiC favoured", "500 to 650 °C": "no growth of NiSi, with solid SiC favoured; the precursor by itself deposits more if its residues can form Ni3C (which is unstable to its elements at 300 °C, and so stands for an impure film)"}, "°C": [100, 150, 200, 250, 300, 350, 400], "Ni in a cycle": [0.012, 0.068, 0.98, 0.042, 0.049, 0.017, 0], "Si in a cycle": [0.024, 0.14, 2.0, 0.083, 0.098, 0.034, 0], "Ni from the precursor alone, with no sink for its carbon": [0, 0.013, 0.01, 0.0056, 0.027, 0.026, 0.13], "Ni from the precursor alone, if its residues can form solids, and its carbon graphite, with no barrier": [0, 0.013, 0.01, 0.0056, 0.027, 0.026, 0.13], "atoms a nm² in a cycle with longer doses of Ni(EtCp)2": {"175 °C": {"times as long": [1, 10, 100], "Ni": [0.36, 1.7, 10], "Si": [0.73, 3.5, 21]}, "200 °C, where a longer dose's amounts are still changing": {"times as long": [1, 10, 100], "Ni": [0.98, 3.9, 20], "Si": [2.0, 7.9, 40]}}, "still_changing_in_the_last_cycle": "50, 200 to 350, 475 and 650 °C", "earlier_cycles_that_did_grow_where_the_last_doesn't,_if_ten_or_more": {"225 °C": 36, "275 °C": 22, "300 °C": 27, "325 °C": 16, "350 °C": 11}, "C left in broken ligands by its first dose": [17, 14, 16, 17, 17, 17, 17], "at_150_°C_where_the_cycles_give_no_growth": {"left_on_each_nm2": {"Si*": 13, "H*": 2.6, "(EtCp)*": 2.5, "cyclo[C(CHCH3)CHCHCHCH]*": 0.081}, "most_limiting_step": "Ni(EtCp)2* → Ni(EtCp)* + (EtCp)*, in the dose and purge of Ni(EtCp)2. Its barrier on the bare face is 0.49 eV. Made ten times faster both ways, it raises the growth a few cycles later from 0.068 to 0.19, the most of 13 tried that pile up no residue. Over the last 20 of 200 more cycles the mean growth is 0.19 with that haste, and 0.068 without."}}, "optB88-vdW": {"outcomes": {"50 to 75 °C": "no growth of NiSi", "100 to 125 °C": "self-limited growth, off the film's composition", "150 to 175 °C": "self-limited growth, off the film's composition, with solid SiC favoured", "200 to 225 °C": "self-limited growth, off the film's composition, with solid SiC favoured; a dose converts or removes nearly all of the main solid within reach, so the amounts may depend on that assumed depth", "250 to 575 °C": "unlimited growth, off the film's composition, with solid C favoured; a dose converts or removes nearly all of the main solid within reach, so the amounts may depend on that assumed depth", "600 to 650 °C": "unlimited growth, off the film's composition, with solid C favoured"}, "°C": [100, 150, 200, 250, 300, 350, 400], "Ni in a cycle": [0.16, 2.7, 18, 40, 46, 58, 71], "Si in a cycle": [0.31, 5.4, 36, 79, 92, 120, 140], "Ni from the precursor alone, with no sink for its carbon": [0.023, 0.0077, 0, 0.028, 0.24, 1.7, 8.6], "Ni from the precursor alone, if its residues can form solids, and its carbon graphite, with no barrier": [0.023, 0.0077, 0, 0.028, 0.24, 1.7, 8.6], "atoms a nm² in a cycle with longer doses of Ni(EtCp)2": {"100 °C": {"times as long": [1, 10, 100], "Ni": [0.16, 2.2, 6.5], "Si": [0.31, 4.4, 9.9]}, "125 °C, where a longer dose's amounts are still changing": {"times as long": [1, 10, 100], "Ni": [0.67, 6.0, 14], "Si": [1.3, 12, 29]}, "150 °C": {"times as long": [1, 10, 100], "Ni": [2.7, 18, 35], "Si": [5.4, 36, 70]}}, "still_changing_in_the_last_cycle": "50 °C", "C left in broken ligands by its first dose": [16, 14, 17, 17, 17, 17, 16], "at_75_°C_where_the_cycles_give_no_growth": {"left_on_each_nm2": {"Si*": 13, "H*": 3.2, "(EtCp)*": 1.8, "cyclo[C(CHCH3)CHCHCHCH]*": 0.68}, "most_limiting_step": "cyclo[C(CHCH3)CHCHCHCH]* → cyclo[C(CHCH3)CHCHCHCH](g), in the dose and purge of Ni(EtCp)2. Its barrier on the bare face is 2.36 eV. Made ten times faster both ways, it raises the growth a few cycles later from 0.058 to 0.11, the most of 16 tried that pile up no residue. Over the last 20 of 200 more cycles the mean growth is 0.094 with that haste, and 0.057 without."}}, "RPBE": {"outcomes": {"50 to 650 °C": "no growth of NiSi"}, "°C": [100, 150, 200, 250, 300, 350, 400], "Ni in a cycle": [0, 0.0092, 0, 0, 0, 0, 0], "Si in a cycle": [0, 0.011, 0.019, 0.054, 0, 0, 0], "Ni from the precursor alone, with no sink for its carbon": [0, 0, 0, 0, 0, 0, 0], "Ni from the precursor alone, if its residues can form solids, and its carbon graphite, with no barrier": [0, 0, 0, 0, 0, 0, 0], "still_changing_in_the_last_cycle": "275 °C", "C left in broken ligands by its first dose": [0, 0, 0, 0, 0, 0, 0], "at_400_°C_where_the_cycles_give_no_growth": {"left_on_each_nm2": {"Si*": 13}, "most_limiting_step": "Ni(EtCp)2* → Ni(cyclo[C(CHCH3)CHCHCHCH])(EtCp)* + H*, in the dose and purge of Ni(EtCp)2. Its barrier on the bare face is 0.81 eV. Made ten times faster both ways, it raises the growth a few cycles later from 0.0015 to 0.015, the most of 11 tried that pile up no residue. Over the last 20 of 200 more cycles the mean growth is 0.015 with that haste, and 0.0015 without."}}, "rev-vdW-DF2, if every adsorbate crowds every other": {"50 °C": "no growth of NiSi", "75 to 100 °C": "self-limited growth, off the film's composition", "125 to 650 °C": "no growth of NiSi"}}, "one_simulated_cycle": {"about": "Cycle 100 of rev-vdW-DF2's simulation at 250 °C, on each nm². Only the largest amounts are given.", "doses": [{"dose": "Ni(EtCp)2", "gases_given_off_less_taken_up": {"cyclo[C(CHCH3)CHCHCHCH](g)": 4.9, "Ni(EtCp)2(g)": -2.5, "H2(g)": 2.4, "EtCpH(g)": 0.01}, "left_after_its_purge": {"Si*": 8.1, "cyclo[C(CCH2)CCCHCH]*": 2.1, "cyclo[C(CCH)CCHCHCH]*": 0.48, "H*": 0.17}, "change_in_solids": {"NiSi2(s)": 2.5, "NiSi(s)": 0.024}}, {"dose": "Si2H6", "gases_given_off_less_taken_up": {"H2(g)": 7.5, "Si2H6(g)": -2.5}, "left_after_its_purge": {"Si*": 13, "cyclo[C(CCH2)CCCHCH]*": 2.1, "H*": 0.062}, "change_in_solids": {"NiSi2(s)": 0.025, "NiSi(s)": -0.024}}]}, "simulated_window_up_to_400_°C": {"rev-vdW-DF2": "none", "r²SCAN+rVV10": "none", "optB88-vdW": "none", "RPBE": "none", "agreement": "No functional has one.", "rev-vdW-DF2, if every adsorbate crowds every other": "none", "self-limited growth, without the window's other conditions": {"rev-vdW-DF2": "125 to 150 and 200 to 325 °C", "r²SCAN+rVV10": "175 to 200 °C", "optB88-vdW": "100 to 225 °C", "RPBE": "none"}}}